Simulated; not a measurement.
{"formula": "Bi4GeS7", "space_group": "P-3m1", "property": "relaxed structure and formation energy", "method": {"name": "r²SCAN+rVV10", "program": "dft", "known_error": "On layered crystals in our tests, it missed measured formation enthalpies by 0.08 eV per atom and volumes by 1.9% on average. Its competing phases and elements may have used one too. Put on one zero, their energies agreed within 0.13 meV per atom in nine of ten, but about one magnetic run in fifty ended in another state."}, "notes": ["The values with spin–orbit coupling rest on a further run, with no atom moved. All the others leave it out. In our tests on four compounds of Pb, formation energies lay 0.12 eV per atom below measured enthalpies on average without the coupling, and 0.03 below with it.", "The hull is built from a list of measured and predicted phases of these elements, in the same method. Most of those were relaxed by a learned potential and then loosely by DFT, which in a few left the potential's cell as it was.", "Without spin–orbit coupling, which lowers free atoms of Tl, Pb, Bi and Po, the cohesive energy is too high.", "A label such as Bi1 counts that element's sites, in the structure's order.", "Our list of phases has no other structure of this formula, so none was compared.", "Its two gaps alone don't show whether spin–orbit coupling has inverted the bands.", "Without spin–orbit coupling, the gap in r²SCAN+rVV10 of a compound of Pb, Bi or Po can be far wider than the real one, as it is in PbTe and Bi₂Te₃.", "With spin–orbit coupling a gap in r²SCAN+rVV10 is usually too narrow, unless the bands are inverted, so it needn't be nearer the real one than the gap without."], "caution": "Some of these results are doubtful; see the notes after them.", "structure": {"cell": {"a": 3.984, "c": 21.875}, "sites": [["Bi", "2d", "1/3", "2/3", 0.1546], ["Bi", "2d", "1/3", "2/3", 0.4142], ["Ge", "1a", 0, 0, 0], ["S", "1b", 0, 0, 0.5], ["S", "2c", 0, 0, 0.2208], ["S", "2d", "1/3", "2/3", 0.652], ["S", "2d", "1/3", "2/3", 0.9321]], "relaxed_in": "r²SCAN+rVV10", "before_relaxation": {"source": "a calculated one, made by putting other elements into a structure from the Materials Project or the Crystallography Open Database and relaxing it with the learned potential PET-OMat", "space_group": "P-3m1", "cell": {"a": 4.033, "c": 23.29}, "sites": [["Bi", "2d", "1/3", "2/3", 0.1446], ["Bi", "2d", "1/3", "2/3", 0.4196], ["Ge", "1a", 0, 0, 0], ["S", "1b", 0, 0, 0.5], ["S", "2c", 0, 0, 0.2067], ["S", "2d", "1/3", "2/3", 0.6429], ["S", "2d", "1/3", "2/3", 0.9372]]}}, "values": {"formation_energy_eV_per_atom": -0.373, "energy_above_hull_meV_per_atom": 55, "cohesive_energy_eV_per_atom": 3.36, "band_gap_eV": 0.96, "gap_is_direct": true, "least_direct_gap_eV": 0.96, "density_g_per_cm3": 6.26, "volume_Å3_per_atom": 25.06, "magnetic_order": "none", "formation_energy_with_spin_orbit_eV_per_atom": -0.269, "band_gap_with_spin_orbit_eV": 0.43, "least_direct_gap_with_spin_orbit_eV": 0.44, "dimensions_of_bonding": 2, "is_polar": false, "nearest_neighbours_Å": {"Bi–S": 2.72, "Ge–S": 2.74}, "neighbours": {"Bi1 and Bi2": "6 S at 2.72 to 2.98 Å [BiS₆ octahedron, angles 84 to 94°]", "Ge": "6 S at 2.74 Å [GeS₆ octahedron, angles 87 to 93°]", "S1": "6 Bi at 2.97 Å", "S2 and S3": "3 Bi at 2.72 Å", "S4": "3 Ge at 2.74 Å and 3 Bi at 2.98 Å"}, "shortest_distances_of_other_pairs_Å": {"Bi–Bi": 3.98, "Ge–Ge": 3.98}, "lowest_mixture_of_other_formulas": [{"formula": "Bi2S3", "space_group": "Pnma", "share_of_atoms": 0.833, "formation_energy_eV_per_atom": -0.454, "structure_is_from": "the Materials Project"}, {"formula": "GeS2", "space_group": "I-42d", "share_of_atoms": 0.125, "formation_energy_eV_per_atom": -0.399, "structure_is_from": "the Materials Project"}, {"formula": "Ge", "share_of_atoms": 0.042}], "energy_above_that_mixture_meV_per_atom": 55}, "notes_on_the_results": {"notes": ["DFT reaches this structure both by itself and after a learned potential has taken the relaxation's first steps. Its relaxation looked for no distortion of lower symmetry, except any that an order of spins or orbitals brings. A separate calculation of its harmonic phonons, in the same method, gave an imaginary mode. That may mean that the crystal would distort at 0 K. These values are for the structure as given.", "Through its 6 S, Bi1 shares edges with 6 Bi and 3 Ge, and corners with 3 Ge. Through its 6 S, Bi2 shares edges with 9 Bi, and corners with 3 Bi (Bi–S–Bi 180°). Through its 6 S, Ge shares edges with 6 Bi and 6 Ge, and corners with 6 Bi.", "The strongest bonds, judged by their lengths, form layers, and the shortest contact between those is S–S at 3.61 Å.", "The formation energy is relative to rhombohedral Bi, diamond Ge and orthorhombic S₈.", "The relaxed crystal is itself among the listed phases, one built by analogy with a form of Bi₄GeTe₇.", "No moments survive from a start with parallel spins.", "The band gap is direct, at A. The valence bands are as high at a point near k = (0.32, 0, 0.22), to within 0.01 eV. Here k is in the reciprocal axes of the conventional cell."]}, "run_times": {"relaxation_and_ground_state": ["r²SCAN+rVV10 single point, 3 runs (12 atoms): from 8 s (98 k-points) to 19 s (36 k-points, spin-polarised) on 4 vCPUs, summing to 38 s.", "r²SCAN+rVV10 relaxation, 5 runs (12 atoms): from 6 s (36 k-points, 2 steps) to 18 s (36 k-points, 7 steps) on 4 vCPUs, summing to 54 s.", "r²SCAN+rVV10 single point with band energies, 2 runs (12 atoms, 144 k-points): 5 s (bands at 32 k-points) and 9 s (bands at 71 k-points) on 16 vCPUs (AMD EPYC).", "r²SCAN+rVV10+SOC single point with band energies, 2 runs (12 atoms, 98 k-points): 11 s (with a search for the band edges over many further k-points) and 15 s (bands at 8 k-points) on 16 vCPUs (AMD EPYC).", "Together these used 17 vCPU-minutes."]}}